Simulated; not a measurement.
{"layers_of": "H", "formula": "H", "series": "Only the coverage changes.", "face": "Ir(211)", "about": "Part of a network of reactions for the thermal atomic layer deposition of Ir on itself. The slab was cut from the crystal at rev-vdW-DF2's lattice (a = 3.859 Å), and is 8.5 Å thick, with its lowest 50% of atoms held. It has (111) terraces three atoms wide, between (100) steps. In rev-vdW-DF2's tests of this slab with Cl, CO and an adatom, a finer k-mesh than the energies' moved an energy of adsorption by up to 0.008 eV (0.4%), a wider cell (where the site was the same) by 0.009 eV (0.5%), and more held layers by 0.02 eV (1.2%), where the percentages are of those energies' mean size.", "method": "Plane-wave PAW DFT in our DFT code. rev-vdW-DF2 made the structures and vibrations, from starts that learned potentials proposed, and r²SCAN+rVV10, optB88-vdW and RPBE are single points on those structures. optB88-vdW is close kin to rev-vdW-DF2, so their agreement shows little. RPBE has no dispersion, so it binds large fragments too weakly, to the slab and to each other. A star marks what is adsorbed. Energies are electronic, with no zero-point energy unless they say so. PET-MAD ran with D3 dispersion. The slab is Ir72, with its lowest 36 atoms held, in a cell of 1.09 nm² by 22.5 Å, with a dipole correction. Its k-mesh is 2×2 shifted for structures and 3×3 shifted for energies, which are extrapolated from a Gaussian smearing of 0.2 eV. Each energy had a search for lower electronic states. rev-vdW-DF2's also tested for a magnet, and the other methods have spin only where it found one. Each layer is the lowest that was found with every copy whole and touching the slab, and with no atom of the slab over about 1.8 Å from its site. It has to repeat with the cell, so an order that doesn't fit is missed. Copies may not come within bonding distance, of about 1.25 single bonds, except by metal, Si or B atoms, or as bare P. Nothing here tests a layer against breaking up, or against a compound of the film.", "known_errors": ["Against 9 binding energies of H, O and small molecules on Ru, Rh and Ir, derived from measurements, the mean absolute error was 0.33 eV (29% of the mean size) in rev-vdW-DF2, 0.49 (43%) in r²SCAN+rVV10, 0.33 (29%) in optB88-vdW and 0.29 (25%) in RPBE. In rev-vdW-DF2, all of them were too strong. RPBE's error is mostly that of NH₃ and two alkanes, which it binds too weakly or not at all. In rev-vdW-DF2, 7 differences between them of over 0.2 eV (0.61 on average) were 25% off, and 100% had the right sign. So rev-vdW-DF2 missed our pass mark (0.2 eV and 25%, with differences under 50% off and 85% right in sign). Trends between faces are barely tested. No measured case had a halogen, a precursor or a large ligand, or was on Mo or a compound.", "Against the 7 densest layers seen in vacuum on Ru and Rh, the mean absolute error was 0.10 of a layer (17% of the mean size) in rev-vdW-DF2, 0.14 (23%) in r²SCAN+rVV10, 0.10 (17%) in optB88-vdW and 0.08 (14%) in RPBE. Ours end where one more molecule binds by under 30 kT, partly at assumed temperatures, and Cl's and Br's were 56% and 31% too dense in rev-vdW-DF2, though slow sticking may limit the measured ones. Against 2 measured falls of binding with coverage on Ru, the mean absolute error was 0.18 eV (41% of the mean size) in rev-vdW-DF2, 0.15 (34%) in r²SCAN+rVV10, 0.18 (40%) in optB88-vdW and 0.07 (16%) in RPBE. So rev-vdW-DF2 met our pass mark (20% in the layers, and 0.2 eV and 50% in the falls). No measured case was of a large ligand, or on Mo or a compound.", "For 42 random fragments and faces, a search twice as long from another seed differed by 0.010 eV a copy on average over 216 counts (4% of their mean change with coverage), and 0.24 at worst, where no atom of the slab had moved by over 0.8 Å. Where one had, it was 0.037 eV a copy on average over 69 counts (11% of their mean change with coverage), and 0.23 at worst.", "In 54 random cases with no spin in the narrower cells, VASP's r²SCAN+rVV10 gave the changes in a copy's mean energy with coverage within 0.011 eV of this program's on average (2.4% of their mean size), and 0.05 eV at worst."], "search": "At each count the learned potential PET-MAD began 64 to 112 relaxations, of ordered and random arrangements and of changes to the lowest. Another learned potential also ranked the lowest, with short anneals. DFT relaxed up to 4 of each count, and a lower one may exist.", "reaction": "½ H2(g) → H*", "how_to_read": "A further copy's energy is the mean for those added since the row before. Structures have z from the clean slab's highest atom. Only the last listed copy vibrates, with everything else still, and it needn't be a typical one.", "clean_face_in_rev-vdW-DF2": {"sides_Å": [[10.57, 0.0], [-2.11, 10.35]], "repeats_of_its_smallest_cell": 6, "work_function_eV": 5.53, "highest_atoms_Å": "Ir 5.99 0.87 -2.24; Ir 5.99 9.50 -2.24; Ir 3.88 2.59 -2.25; Ir 8.11 7.77 -2.24; Ir -0.35 6.05 -2.25; Ir 1.77 4.32 -2.24; Ir 0.00 8.63 -1.35; Ir 2.11 6.90 -1.35; Ir 0.00 0.00 -1.35; Ir 4.23 5.18 -1.35; Ir 6.34 3.45 -1.35; Ir 8.45 1.72 -1.35; Ir 2.45 9.48 -0.72; Ir 4.57 7.75 -0.72; Ir 2.45 0.85 -0.72; Ir 6.68 6.03 -0.72; Ir 8.79 4.30 -0.72; Ir 0.34 2.57 -0.72; Ir 4.87 1.65 0.00; Ir 6.98 -0.08 0.00; Ir 2.76 3.38 0.00; Ir 6.98 8.55 0.00; Ir -1.47 6.83 0.00; Ir 0.64 5.10 0.00"}, "layers": [{"copies": 1, "per_nm²": 0.9, "each_further_copy_eV": {"rev-vdW-DF2": -0.77, "r²SCAN+rVV10": -0.92, "optB88-vdW": -0.71, "RPBE": -0.65, "range": "0.27 eV, 35% of their mean size (0.21 eV without RPBE)", "signs": "agree"}, "in_rev-vdW-DF2": {"copies_by_their_bonds": {"H to 2 Ir": 1}, "bonds_to_the_slab_Å": {"H–Ir": "1.80"}, "mean_bader_charge_e": -0.16, "work_function_eV": 5.58, "largest_move_of_a_slab_atom_Å": 0.02, "the_last_copy's_wavenumbers_cm-1": "429 926 1363", "structure_Å": "H -0.12 6.33 1.10"}}, {"copies": 6, "per_nm²": 5.5, "each_further_copy_eV": {"rev-vdW-DF2": -0.81, "r²SCAN+rVV10": -0.95, "optB88-vdW": -0.75, "RPBE": -0.69, "range": "0.26 eV, 32% of their mean size (0.20 eV without RPBE)", "signs": "agree"}, "mean_of_all_copies_eV": {"rev-vdW-DF2": -0.8, "r²SCAN+rVV10": -0.95, "optB88-vdW": -0.75, "RPBE": -0.68}, "in_rev-vdW-DF2": {"copies_by_their_bonds": {"H to 2 Ir": 6}, "bonds_to_the_slab_Å": {"H–Ir": "1.80"}, "to_the_nearest_other_copy_Å": "2.73", "mean_bader_charge_e": -0.14, "work_function_eV": 5.71, "largest_move_of_a_slab_atom_Å": 0.05, "the_last_copy's_wavenumbers_cm-1": "449 922 1406", "structure_Å": "H -0.11 6.34 1.12; H 8.34 8.06 1.12; H 2.00 4.61 1.12; H 6.23 9.79 1.12; H 4.11 2.88 1.12; H 6.23 1.16 1.12"}}, {"copies": 10, "per_nm²": 9.1, "each_further_copy_eV": {"rev-vdW-DF2": -0.45, "r²SCAN+rVV10": -0.6, "optB88-vdW": -0.39, "RPBE": -0.29, "range": "0.31 eV, 72% of their mean size (0.21 eV without RPBE)", "signs": "agree"}, "mean_of_all_copies_eV": {"rev-vdW-DF2": -0.66, "r²SCAN+rVV10": -0.81, "optB88-vdW": -0.6, "RPBE": -0.53}, "in_rev-vdW-DF2": {"copies_by_their_bonds": {"H to 2 Ir": 10}, "bonds_to_the_slab_Å": {"H–Ir": "1.76 to 1.81"}, "to_the_nearest_other_copy_Å": "2.23 to 2.71", "mean_bader_charge_e": -0.12, "work_function_eV": 5.6, "largest_move_of_a_slab_atom_Å": 0.08, "the_last_copy's_wavenumbers_cm-1": "498 913 1391", "structure_Å": "H 1.77 6.52 0.31; H -0.34 8.21 0.31; H 8.15 7.82 1.23; H 6.11 1.05 1.19; H 6.04 9.55 1.23; H 8.15 1.31 0.31; H 1.92 4.47 1.19; H 4.15 2.92 1.13; H 8.12 9.93 0.31; H -0.30 6.10 1.23"}}, {"copies": 12, "per_nm²": 11.0, "each_further_copy_eV": {"rev-vdW-DF2": -0.46, "r²SCAN+rVV10": -0.61, "optB88-vdW": -0.4, "RPBE": -0.3, "range": "0.31 eV, 70% of their mean size (0.21 eV without RPBE)", "signs": "agree"}, "mean_of_all_copies_eV": {"rev-vdW-DF2": -0.63, "r²SCAN+rVV10": -0.78, "optB88-vdW": -0.57, "RPBE": -0.49}, "in_rev-vdW-DF2": {"copies_by_their_bonds": {"H to 2 Ir": 12}, "bonds_to_the_slab_Å": {"H–Ir": "1.77 to 1.80"}, "to_the_nearest_other_copy_Å": "2.30 to 2.31", "mean_bader_charge_e": -0.11, "work_function_eV": 5.55, "largest_move_of_a_slab_atom_Å": 0.07, "the_last_copy's_wavenumbers_cm-1": "495 912 1400", "structure_Å": "H 3.90 4.77 0.31; H 8.12 9.95 0.31; H 3.93 2.66 1.23; H 8.16 7.84 1.23; H 1.78 6.50 0.31; H 8.12 1.32 0.31; H 1.82 4.38 1.23; H 6.05 9.56 1.23; H -0.33 8.22 0.31; H 6.01 3.05 0.31; H -0.29 6.11 1.23; H 6.05 0.93 1.23"}}, {"copies": 14, "per_nm²": 12.8, "each_further_copy_eV": {"rev-vdW-DF2": -0.31, "r²SCAN+rVV10": -0.41, "optB88-vdW": -0.26, "RPBE": -0.17, "range": "0.24 eV, 83% of their mean size (0.15 eV without RPBE)", "signs": "agree"}, "mean_of_all_copies_eV": {"rev-vdW-DF2": -0.58, "r²SCAN+rVV10": -0.72, "optB88-vdW": -0.52, "RPBE": -0.44}, "in_rev-vdW-DF2": {"copies_by_their_bonds": {"H to 2 Ir": 12, "H to 3 Ir": 1, "H to 1 Ir": 1}, "bonds_to_the_slab_Å": {"H–Ir": "1.60 to 1.95"}, "to_the_nearest_other_copy_Å": "2.24 to 2.67", "mean_bader_charge_e": -0.11, "work_function_eV": 5.5, "largest_move_of_a_slab_atom_Å": 0.13, "the_last_copy_is_bonded": "H to 1 Ir", "the_last_copy's_wavenumbers_cm-1": "463 512 2116", "structure_Å": "H 3.89 4.79 0.31; H 8.13 9.95 0.31; H 3.99 2.74 1.23; H 8.17 7.85 1.23; H 1.79 6.50 0.31; H 8.15 1.31 0.30; H 1.84 4.41 1.24; H 6.06 9.57 1.24; H -0.34 8.23 0.31; H 6.00 3.05 0.31; H -0.26 6.16 1.22; H 6.11 1.00 1.24; H 3.80 0.33 0.57; H 8.47 3.91 0.86"}}, {"copies": 16, "per_nm²": 14.6, "each_further_copy_eV": {"rev-vdW-DF2": -0.23, "r²SCAN+rVV10": -0.35, "optB88-vdW": -0.15, "RPBE": -0.1, "range": "0.25 eV, 120% of their mean size (0.20 eV without RPBE)", "signs": "agree"}, "mean_of_all_copies_eV": {"rev-vdW-DF2": -0.54, "r²SCAN+rVV10": -0.68, "optB88-vdW": -0.48, "RPBE": -0.4}, "in_rev-vdW-DF2": {"copies_by_their_bonds": {"H to 2 Ir": 12, "H to 3 Ir": 4}, "bonds_to_the_slab_Å": {"H–Ir": "1.74 to 1.93"}, "to_the_nearest_other_copy_Å": "2.22 to 2.52", "mean_bader_charge_e": -0.11, "work_function_eV": 5.39, "largest_move_of_a_slab_atom_Å": 0.14, "the_last_copy_is_bonded": "H to 3 Ir", "the_last_copy's_wavenumbers_cm-1": "626 677 1222", "structure_Å": "H 5.88 7.24 0.57; H 8.25 7.95 1.25; H 6.12 1.02 1.25; H 6.02 3.04 0.31; H -0.32 8.22 0.31; H 1.66 2.06 0.57; H 1.80 6.52 0.31; H 3.89 4.78 0.31; H -0.22 6.19 1.25; H 4.02 2.77 1.25; H 1.89 4.48 1.25; H 6.11 9.65 1.25; H 8.12 9.96 0.31; H 8.14 1.34 0.31; H 8.03 5.48 0.57; H 3.80 0.31 0.57"}}, {"copies": 18, "per_nm²": 16.4, "each_further_copy_eV": {"rev-vdW-DF2": -0.28, "r²SCAN+rVV10": -0.38, "optB88-vdW": -0.23, "RPBE": -0.14, "range": "0.24 eV, 93% of their mean size (0.15 eV without RPBE)", "signs": "agree"}, "mean_of_all_copies_eV": {"rev-vdW-DF2": -0.51, "r²SCAN+rVV10": -0.64, "optB88-vdW": -0.45, "RPBE": -0.37}, "in_rev-vdW-DF2": {"copies_by_their_bonds": {"H to 2 Ir": 12, "H to 3 Ir": 5, "H to 1 Ir": 1}, "bonds_to_the_slab_Å": {"H–Ir": "1.60 to 1.92"}, "to_the_nearest_other_copy_Å": "2.02 to 2.58", "mean_bader_charge_e": -0.11, "work_function_eV": 5.34, "largest_move_of_a_slab_atom_Å": 0.16, "the_last_copy_is_bonded": "H to 2 Ir", "the_last_copy's_wavenumbers_cm-1": "624 975 1514", "structure_Å": "H 6.12 9.67 1.25; H -0.20 6.24 1.26; H -0.44 3.77 0.57; H 6.00 -2.85 0.83; H 8.26 7.97 1.25; H 4.03 2.78 1.26; H 10.12 12.40 0.56; H 5.87 7.23 0.55; H 1.77 6.52 0.31; H 6.02 3.05 0.32; H 8.13 1.34 0.31; H 3.91 4.78 0.31; H 6.13 1.04 1.25; H 1.92 4.51 1.26; H 8.02 5.51 0.58; H -0.32 8.25 0.32; H 3.79 0.32 0.57; H 8.12 9.97 0.32"}}, {"copies": 22, "per_nm²": 20.1, "each_further_copy_eV": {"rev-vdW-DF2": -0.33, "r²SCAN+rVV10": -0.41, "optB88-vdW": -0.3, "RPBE": -0.18, "range": "0.23 eV, 75% of their mean size (0.11 eV without RPBE)", "signs": "agree"}, "mean_of_all_copies_eV": {"rev-vdW-DF2": -0.48, "r²SCAN+rVV10": -0.6, "optB88-vdW": -0.42, "RPBE": -0.34}, "in_rev-vdW-DF2": {"copies_by_their_bonds": {"H to 2 Ir": 12, "H to 1 Ir": 9, "H to 3 Ir": 1}, "bonds_to_the_slab_Å": {"H–Ir": "1.59 to 1.96"}, "to_the_nearest_other_copy_Å": "1.90 to 2.51", "mean_bader_charge_e": -0.07, "work_function_eV": 5.21, "largest_move_of_a_slab_atom_Å": 0.18, "the_last_copy_is_bonded": "H to 1 Ir", "the_last_copy's_wavenumbers_cm-1": "560 568 2110", "structure_Å": "H 0.15 4.47 1.52; H 1.81 6.54 0.24; H 8.30 8.04 1.23; H 2.28 2.79 1.54; H 8.04 5.50 0.57; H 3.94 4.81 0.25; H -0.34 8.24 0.28; H 2.06 8.99 0.81; H 4.16 2.93 1.18; H 8.15 1.32 0.22; H 6.35 7.80 1.42; H 4.38 1.04 1.53; H 4.35 9.61 1.50; H 6.03 3.08 0.23; H 8.15 9.96 0.22; H 6.26 1.18 1.18; H 6.25 9.80 1.20; H 8.53 3.57 0.79; H 2.05 4.67 1.17; H -0.12 6.33 1.21; H 2.07 0.36 0.81; H -0.01 2.06 0.81"}}, {"copies": 24, "per_nm²": 21.9, "each_further_copy_eV": {"rev-vdW-DF2": -0.41, "r²SCAN+rVV10": -0.5, "optB88-vdW": -0.38, "RPBE": -0.25, "range": "0.25 eV, 65% of their mean size (0.12 eV without RPBE)", "signs": "agree"}, "mean_of_all_copies_eV": {"rev-vdW-DF2": -0.47, "r²SCAN+rVV10": -0.59, "optB88-vdW": -0.42, "RPBE": -0.33}, "in_rev-vdW-DF2": {"copies_by_their_bonds": {"H to 2 Ir": 12, "H to 1 Ir": 12}, "bonds_to_the_slab_Å": {"H–Ir": "1.59 to 1.81"}, "to_the_nearest_other_copy_Å": "1.92 to 2.52", "mean_bader_charge_e": -0.06, "work_function_eV": 5.22, "largest_move_of_a_slab_atom_Å": 0.16, "the_last_copy_is_bonded": "H to 2 Ir", "the_last_copy's_wavenumbers_cm-1": "595 1030 1399", "structure_Å": "H -0.07 6.39 1.17; H 8.39 8.11 1.17; H 2.07 9.01 0.81; H 2.07 0.38 0.81; H 8.15 9.98 0.23; H 1.81 6.53 0.23; H 8.62 6.24 1.53; H 0.16 4.51 1.53; H 6.50 7.96 1.53; H 4.39 1.06 1.53; H 2.05 4.66 1.17; H 6.27 9.84 1.17; H 4.18 7.28 0.81; H -0.04 2.10 0.81; H 8.41 3.83 0.81; H 6.30 5.55 0.81; H 4.39 9.69 1.53; H 2.28 2.79 1.53; H 3.92 4.80 0.23; H 8.15 1.35 0.23; H 6.27 1.21 1.17; H 4.16 2.94 1.17; H 6.03 3.08 0.23; H -0.31 8.25 0.23"}}, {"copies": 26, "per_nm²": 23.8, "each_further_copy_eV": {"rev-vdW-DF2": -0.01, "r²SCAN+rVV10": -0.14, "optB88-vdW": 0.06, "RPBE": 0.1, "range": "0.24 eV, of values near zero (0.20 eV without RPBE)", "signs": "differ"}, "mean_of_all_copies_eV": {"rev-vdW-DF2": -0.44, "r²SCAN+rVV10": -0.56, "optB88-vdW": -0.38, "RPBE": -0.3}, "in_rev-vdW-DF2": {"copies_by_their_bonds": {"H to 1 Ir": 12, "H to 2 Ir": 12, "H to 3 Ir": 2}, "bonds_to_the_slab_Å": {"H–Ir": "1.59 to 1.89"}, "to_the_nearest_other_copy_Å": "1.75 to 2.51", "mean_bader_charge_e": -0.06, "work_function_eV": 5.04, "largest_move_of_a_slab_atom_Å": 0.27, "the_last_copy_is_bonded": "H to 1 Ir", "the_last_copy's_wavenumbers_cm-1": "546 637 2109", "structure_Å": "H 0.17 4.50 1.52; H 1.83 6.51 0.22; H 9.04 6.74 1.80; H 2.27 2.77 1.52; H 8.06 5.54 0.53; H 3.90 4.80 0.22; H -0.23 8.26 0.29; H 2.05 9.02 0.81; H 4.16 2.94 1.17; H 8.51 8.26 1.11; H 8.12 1.37 0.22; H 6.91 8.48 1.80; H 4.37 1.05 1.52; H 5.93 7.28 0.53; H 4.38 9.69 1.52; H 6.04 3.06 0.22; H 8.14 10.05 0.29; H 6.27 1.22 1.17; H 6.24 9.97 1.16; H 8.52 3.61 0.79; H 2.06 4.66 1.17; H 0.07 6.38 1.16; H 2.07 0.37 0.81; H -0.02 2.09 0.81; H 6.12 5.34 0.76; H 3.95 7.35 0.79"}}], "denser_layers": "The search stopped at our limit of 24 copies a nm². The last rows may lie past any real saturation.", "whether_the_methods_agree_on_further_copies": {"margin_eV": 0.05, "on_each_member's_sign": {"agree": 9, "disagree": 1}, "on_each_pair's_order": {"agree": 37, "disagree": 0, "too_close_to_tell": 8}}, "run_times": ["a search for a fragment's layers with the learned potential PET-MAD (98 atoms): 2,523 s on 16 vCPUs (AMD EPYC).", "anneals by molecular dynamics, and relaxations with a learned potential, and not DFT, 10 runs (73 to 98 atoms): 88 to 134 s each on one shared H100.", "relaxations with a learned potential, and not DFT, 10 runs (73 to 98 atoms): 1 to 2 s each on one shared H100.", "rev-vdW-DF2 relaxation of a slab in our DFT code, 41 runs (72 to 98 atoms): 37 to 133 s each on 16 vCPUs (AMD EPYC, Intel Xeon).", "rev-vdW-DF2 single point on a slab in our DFT code, with a search for lower electronic states, 12 runs (72 to 98 atoms): 26 to 430 s each on 16 vCPUs (AMD EPYC).", "r²SCAN+rVV10 single point on a slab in our DFT code, with a search for lower electronic states, 11 runs (72 to 98 atoms): 127 to 244 s each on 16 vCPUs (AMD EPYC, Intel Xeon).", "optB88-vdW single point on a slab in our DFT code, with a search for lower electronic states, 11 runs (72 to 98 atoms): 36 to 67 s each on 16 vCPUs (AMD EPYC).", "RPBE single point on a slab in our DFT code, with a search for lower electronic states, 11 runs (72 to 98 atoms): 27 to 52 s each on 16 vCPUs (AMD EPYC).", "rev-vdW-DF2 force constants of an adsorbate by finite differences in our DFT code, 10 runs (73 to 98 atoms): 74 to 187 s each on 16 vCPUs (AMD EPYC, Intel Xeon)."]}